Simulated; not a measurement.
{"formula": "MgSb2O4", "space_group": "P4_2/mbc", "property": "Mössbauer parameters", "of": {"nucleus": "121Sb"}, "method": {"name": "r²SCAN", "program": "dft", "known_error": "In our tests its isomer shifts missed 16 measured ones by 0.5 mm/s on average, and its quadrupole couplings missed 83 measured ones of various elements, three of them Sb's, by 10% in the median."}, "notes": ["The parameters are for atoms at rest. Velocities are for the γ ray of 37.13 keV. The coupling is eQVzz, for the ground level's tabulated quadrupole moment Q of −543 mb (Stone, IAEA, INDC(NDS)-0833, 2021).", "The isomer shift is against InSb, from the density at the nucleus by a straight line that is fitted to the measured shifts of 16 sites. In our tests that line put InSb itself at +0.47 mm/s, and not at zero. How well it ranks similar crystals hasn't been tested.", "Spin–orbit coupling is left out, which can move the gradients at and beside Sb. In our tests it moved some heavy elements' by next to nothing, and Bi's in Bi₂Se₃ by over half.", "The remaining notes are on the crystal's structure and ground state.", "The gap in r²SCAN is typically 20 to 30% too narrow, by our tests."], "structure": {"cell": {"a": 8.506, "c": 5.957}, "sites": [["Mg", "4d", 0, 0.5, 0.25], ["Sb", "8h", 0.1651, 0.1751, 0], ["O", "8g", 0.1773, 0.6773, 0.25], ["O", "8h", 0.1341, 0.4002, 0]], "relaxed_in": "r²SCAN", "starting_structure": "a calculated one from the Materials Project"}, "values": {"sites": {"Sb": {"isomer_shift_mm_per_s": -2.56, "quadrupole_coupling_mm_per_s": 16.97, "Vzz_1e21_V_per_m2": -38.7, "asymmetry": 0.16, "Vzz_axis": "at right angles to c"}}}, "ground_state": {"method": "r²SCAN", "program": "dft", "energy_above_hull_meV_per_atom": 0, "magnetic_order": "none"}, "notes_on_the_results": {"notes": ["By Löwdin's projections, Sb's valence shell holds 1.67 s and 1.97 p electrons, of which the p orbital along the axis of Vzz holds 0.89 electrons, and the two across it 0.54 each on average. These counts move charge from anions to cations, so they compare only between sites with like neighbours, and to about 0.03 electron. In our tests such counts followed large changes of a gradient, but not always those of about 10%. In a few test crystals an s electron was worth about −19 mm/s of shift, and a p electron +1."]}, "run_times": {"this_property": ["r²SCAN single point with electric field gradients (28 atoms, 90 k-points): 17 s on 4 vCPUs (AMD EPYC).", "r²SCAN single point (28 atoms, 90 k-points): 27 s on 4 vCPUs (AMD EPYC).", "Together these used 2.9 vCPU-minutes."]}}